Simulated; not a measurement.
{"formula": "Hf2MoCo", "space_group": "P4/mmm", "property": "magnetic ground state among collinear orders", "method": {"name": "r²SCAN", "program": "dft", "known_error": "On metals of V to Ni other than oxides and halides in our tests, it told rightly whether a magnet has a net moment or is an antiferromagnet in 82 of 96, made strong magnets' net moments 14% too large on average, and gave moments to 13 of 22 that have no magnetic order. Its competing phases and elements may have used any of our builds. Put on one zero, their energies agreed within 0.13 meV per atom in nine of ten, but about one magnetic run in fifty ended in another state."}, "notes": ["The moments are spins alone, and a site's is that within a sphere whose radius is about 0.4 of its atom's shortest bond.", "The values with spin–orbit coupling rest on a further run, with no atom moved and the spins started along c. All the others leave it out.", "r²SCAN puts the magnetic metals Cr, Fe and Co too low in energy beside many of their compounds, so one that has been made can seem unstable, most of all where that element is among its competing phases.", "Plain r²SCAN's moments in the antiferromagnetic metals that we tested were about right where the measured ones are large, but 1 to 2 μB too high where those are about 2 μB or less. Plain r²SCAN also gives moments, small or large, to many metals that have no magnetic order."], "caution": "Some of these results are doubtful; see the notes after them.", "values": {"magnetic_order": "antiferromagnetic", "kind_of_order_is_decided_in_this_method": true, "net_moment_μB_per_formula_unit": 0.0, "site_moments_μB": {"Hf": [0.12, -0.12], "Co": [1.28, -1.28]}, "with_spin_orbit": {"sizes_of_spin_moments_μB": {"Co": 1.27}}, "without_it_on_the_same_k_points": {"sizes_of_spin_moments_μB": {"Co": 1.27}}, "list_of_orders": [{"order": "the ground state's order (spins opposed in none of the Co–Co pairs at 3.24 Å and 1/3 at 6.48 Å)", "energy_meV_per_magnetic_atom": -9.9}, {"order": "spins opposed in none of the Co–Co pairs at 3.24 Å and 1/6 at 6.48 Å", "energy_meV_per_magnetic_atom": -5.9}, {"order": "parallel spins", "energy_meV_per_magnetic_atom": 0}, {"order": "spins opposed in half of the Co–Co pairs at 3.24 Å and none at 6.48 Å", "energy_meV_per_magnetic_atom": 36}, {"order": "spins opposed in all of the Co–Co pairs at 3.24 Å and none at 6.48 Å", "energy_meV_per_magnetic_atom": 129}]}, "structure": {"cell": {"a": 3.245, "c": 6.473}, "sites": [["Hf", "2g", 0, 0, 0.2558], ["Mo", "1c", 0.5, 0.5, 0], ["Co", "1d", 0.5, 0.5, 0.5]], "relaxed_in": "r²SCAN", "starting_structure": "a calculated one from the Alexandria database"}, "ground_state": {"method": "r²SCAN", "program": "dft", "energy_above_hull_meV_per_atom": 89}, "notes_on_the_results": {"notes": ["By their coarse meshes of k-points, the list's energies can be several meV off.", "Spins are parallel out to 4.59 Å, and opposed in all of the Co–Co pairs at 6.47 Å and in none at 6.49 Å. The spins form alternating (001) layers, 6.5 Å apart.", "This is the lowest state found from nine collinear starts. The list's distances and energies, per Co, are from rougher runs with fewer k-points, on the structure relaxed from parallel spins. With the two compared states relaxed and with the full k-points, this state lies 13.0 meV per Co below parallel spins. The list leaves out further states, from +63 up."]}}